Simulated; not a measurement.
{"formula": "Sc12Ni6Ge", "space_group": "Im-3", "property": "magnetic moments under pressure", "method": {"name": "r²SCAN, from cells of slightly less and more volume with the shape and atoms relaxed, at 0 K", "program": "dft", "known_error": "In our tests of r²SCAN on three strongly magnetic metals, the net moment's fall with pressure was within 12% of the measured one in two of them, but three times too small in YFe₂, and in 29 crystals whose d ln m/d ln V was 1 or more, another meta-GGA found no magnetic order in half, and typically differed by a factor of two in the rest."}, "caution": "Some of these results are doubtful; see the notes after them.", "values": {"log_moment_slope_with_log_volume": null, "hydrostatic_bulk_modulus_GPa": 82.4}, "structure": {"cell": {"a": 8.943}, "sites": [["Sc", "24g", 0, 0.1872, 0.297], ["Ni", "12e", 0.1324, 0, 0.5], ["Ge", "2a", 0, 0, 0]], "relaxed_in": "r²SCAN", "starting_structure": "a calculated one from the Alexandria database"}, "ground_state": {"method": "r²SCAN", "program": "dft", "energy_above_hull_meV_per_atom": 31, "magnetic_order": "ferromagnetic", "kind_of_order_is_decided_in_this_method": false}, "notes_on_the_results": {"notes": ["With 2% less and more volume (steps of 0.02 in ln V), and the shape and atoms relaxed, in the same magnetic order, the pressure changes by +1.71 and −1.58 GPa, which is a bulk modulus of 82.4 GPa.", "The moments are too weak for a slope, at 0.044 μB per atom. From the squeezed cell to the stretched one, the integral of the spin density's size is 0.042, 0.044 and 0.043 μB per atom.", "Its elastic constants didn't settle whether the structure is mechanically stable, and these results are for it with its symmetry kept.", "The remaining notes are on the crystal's structure and ground state.", "DFT often gives a metal weak moments that the real one lacks, so this one's may not be real."]}, "run_times": {"this_property": ["r²SCAN relaxation in a fixed cell, 3 runs (19 atoms, 256 k-points, spin-polarised): from 19 s (2 steps) to 47 s (5 steps) on 16 vCPUs (AMD EPYC), summing to 1.7 min."]}}